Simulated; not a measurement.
{"material": "amorphous Ni₆₃Ti₂₁P₁₆", "family": "amorphous metals", "design": {"base": "Ni", "second": "Ti", "second_percent": 21, "third": "P", "third_percent": 16, "fourth": null, "fourth_percent": 0}, "nominal_atomic_percent": {"Ni": 63.0, "P": 16.0, "Ti": 21.0}, "method": "One cell of this glass, which learned potentials quenched from the melt and DFT then relaxed. One cell's values scatter about the glass's. So fast a quench leaves more disorder than a real glass has, and the composition may really crystallise or unmix. VASP then calculated the cells in r²SCAN at one k-point, without spin. A cell counts as relaxed if no force is over 0.15 eV/Å. For the moduli, our DFT code relaxed the atoms of this cell further, to a tolerance of 0.01 eV/Å, in r²SCAN at one k-point, at VASP's volume and with spin treated as in VASP. Atoms moved by up to 1.09 Å, so the moduli are of a slightly different structure from the other values'. Our DFT code then relaxed the atoms again under each of six strains, at ±1%. A cell gives no moduli if an atom then moves by over 0.15 Å. One k-point is coarse for a metal, so a finer mesh could move the moduli either way. The moduli are Voigt's averages, an upper bound. Neighbours are counted within the mean of their solid-angle shells (but within 0.4 Å of the sum of their covalent radii for a pair of B or P with B, Si, P or Ge), and their means are over the atoms. The mean bond length averages each kind of bond's median. The formation energy is from the elements' crystals and molecules, whose runs had their own cutoff and k-meshes, with no correction.", "check_against_measurements": {"summary": "Against measurements on amorphous metals, this method's mean error, and its root-mean-square error in a change, were: density 3% high and 9% (31 cases); Young's modulus 9% low and 17% (58 cases, and 2 with no value). Over amorphous materials of all sorts, they were 1% high and 2% for 50 bond lengths, and 1% high and 13% for 53 coordination numbers. No formation energy or thermal conductivity was compared. Magnetisations were compared almost only for alloys rich in Fe, Co and Ni. The spins start parallel, so a dilute alloy can keep a moment here and really be no ferromagnet, as Co₄₅Y₅₅ did, with 0.12 T. Moduli for which DFT relaxed the atoms under strain, as here, weren't compared with measurements. In those that were, a learned potential proposed how the atoms shift, which relaxes them less fully, and so gives stiffer values. So this record's method is probably further below measured moduli, on average, than that comparison shows.", "properties": {"density": {"bar": "missed, with an error in a change of 9%, against a bar of 5.5% and 80% for predicting no change", "least_change_taken_as_resolved": "10%"}, "Young's modulus": {"bar": "unchecked", "least_change_taken_as_resolved": "22%"}}}, "atoms_in_the_cell": {"Ni": 63, "P": 16, "Ti": 21}, "density_g_per_cm3": 7.303, "youngs_modulus_gpa": 125.774, "mean_coordination": 11.84, "mean_bond_length_angstrom": 2.545, "formation_energy_ev_per_atom": -0.488, "bulk_modulus_gpa": 190.168, "shear_modulus_gpa": 45.25, "failures": [], "structure_from_the_learned_potential": {"cubic_cell_side_angstrom": 10.566, "positions_angstrom": {"Ni": [[6.661, 10.038, 10.197], [9.197, 5.069, 4.41], [4.706, 3.853, 9.976], [8.008, 0.005, 6.376], [4.401, 3.855, 3.756], [2.067, 6.905, 2.317], [6.972, 0.974, 4.284], [8.417, 9.641, 8.8], [0.541, 10.027, 3.927], [5.974, 5.788, 3.477], [10.004, 5.963, 6.632], [1.348, 2.431, 1.359], [0.014, 2.153, 9.96], [10.432, 4.59, 0.193], [4.906, 10.359, 3.647], [3.14, 5.738, 0.266], [10.521, 8.121, 5.623], [6.054, 6.605, 7.506], [3.966, 8.09, 7.382], [10.515, 1.064, 5.824], [6.621, 3.345, 8.469], [3.796, 5.403, 8.23], [6.045, 3.971, 1.744], [5.814, 6.173, 0.85], [7.238, 5.561, 5.708], [1.255, 5.75, 8.906], [5.794, 7.583, 5.293], [10.049, 3.964, 8.15], [0.908, 1.978, 3.818], [6.294, 0.803, 8.177], [10.052, 9.902, 7.268], [7.729, 4.716, 10.409], [2.233, 10.557, 0.493], [3.375, 8.309, 0.575], [4.716, 10.48, 1.183], [8.52, 0.876, 0.07], [0.869, 6.026, 4.457], [10.491, 7.844, 8.245], [6.973, 2.294, 6.372], [9.006, 2.453, 4.5], [8.004, 5.378, 8.014], [9.158, 6.686, 0.729], [2.705, 9.377, 2.724], [3.645, 3.398, 1.434], [4.988, 7.424, 9.485], [2.868, 4.608, 5.652], [2.283, 1.147, 8.934], [2.795, 0.366, 4.714], [3.633, 8.748, 5.099], [7.372, 7.766, 2.03], [10.068, 3.582, 2.55], [3.523, 6.408, 4.204], [2.347, 1.772, 6.554], [1.965, 3.834, 7.658], [6.252, 8.967, 7.944], [4.782, 1.852, 5.312], [5.281, 4.163, 6.252], [2.061, 9.19, 8.788], [7.465, 9.109, 4.25], [7.853, 2.26, 2.239], [5.474, 1.839, 2.562], [9.065, 9.13, 0.674], [3.854, 0.037, 7.122]], "P": [[3.705, 1.686, 10.558], [7.717, 6.969, 4.126], [0.631, 9.512, 1.564], [5.684, 8.467, 0.689], [2.806, 2.671, 4.691], [9.036, 0.138, 4.382], [9.674, 6.035, 9.183], [6.0, 5.373, 9.251], [0.11, 5.769, 2.205], [2.827, 7.243, 9.186], [8.894, 2.992, 0.496], [8.517, 3.9, 6.376], [4.374, 6.168, 6.181], [0.566, 1.963, 7.801], [1.756, 8.072, 4.291], [4.142, 5.493, 2.212]], "Ti": [[7.591, 7.524, 9.726], [4.336, 10.019, 9.355], [8.111, 5.121, 2.214], [1.63, 9.792, 6.489], [6.737, 3.423, 4.224], [7.11, 10.359, 2.091], [8.625, 1.711, 8.16], [10.024, 1.034, 2.051], [3.061, 1.274, 2.563], [4.434, 2.433, 7.875], [8.215, 7.941, 6.708], [2.09, 3.658, 9.931], [9.769, 7.981, 3.036], [1.851, 6.738, 6.672], [0.442, 3.669, 5.653], [0.072, 10.298, 9.661], [4.834, 8.097, 2.906], [1.937, 4.282, 2.976], [6.273, 2.017, 0.055], [5.714, 10.053, 5.876], [0.844, 7.483, 0.214]]}}, "structure_relaxed_by_dft": {"cubic_cell_side_angstrom": 10.573, "positions_angstrom": {"Ni": [[6.694, 10.018, 10.225], [9.43, 5.904, 4.374], [4.802, 3.923, 9.943], [8.181, 10.484, 6.252], [4.389, 3.791, 3.659], [2.174, 6.844, 2.381], [6.969, 0.967, 4.291], [8.398, 9.759, 8.701], [0.601, 10.031, 3.954], [5.945, 5.726, 3.446], [10.238, 6.005, 6.797], [1.256, 2.514, 1.355], [10.517, 2.222, 9.924], [10.559, 4.609, 0.462], [4.968, 10.281, 3.67], [3.071, 5.694, 0.265], [0.017, 7.975, 5.476], [6.097, 6.65, 7.459], [3.984, 8.131, 7.364], [10.497, 0.968, 5.944], [6.764, 3.309, 8.512], [3.746, 5.405, 8.223], [6.025, 3.944, 1.729], [5.804, 6.102, 0.833], [7.312, 5.532, 5.594], [1.208, 5.825, 9.025], [5.78, 7.587, 5.277], [9.935, 3.935, 8.113], [0.881, 1.958, 3.861], [6.358, 0.781, 8.279], [10.163, 9.537, 7.252], [7.817, 4.76, 10.419], [2.227, 10.437, 0.446], [3.393, 8.259, 0.595], [4.686, 10.432, 1.201], [8.454, 0.997, 10.562], [1.152, 5.866, 4.638], [10.042, 7.84, 8.842], [6.92, 2.158, 6.414], [8.998, 2.317, 4.547], [8.052, 5.469, 7.924], [9.212, 6.749, 0.729], [2.737, 9.362, 2.735], [3.63, 3.354, 1.3], [4.974, 7.34, 9.468], [3.041, 4.486, 5.7], [2.205, 1.068, 8.898], [2.91, 0.411, 4.706], [3.663, 8.76, 5.079], [7.354, 7.808, 1.906], [10.018, 3.699, 2.807], [3.587, 6.364, 4.27], [2.342, 1.894, 6.552], [1.772, 4.069, 7.543], [6.233, 8.972, 7.969], [4.758, 1.925, 5.341], [5.439, 4.178, 6.349], [1.908, 9.111, 8.685], [7.331, 9.123, 4.18], [7.817, 2.32, 2.271], [5.439, 1.806, 2.62], [9.041, 9.186, 0.55], [3.832, 0.072, 7.124]], "P": [[3.628, 1.612, 10.481], [7.587, 7.036, 4.015], [0.586, 9.631, 1.616], [5.666, 8.437, 0.616], [2.796, 2.653, 4.623], [9.023, 0.029, 4.205], [9.643, 5.787, 9.351], [6.106, 5.382, 9.186], [0.073, 5.921, 2.405], [2.835, 7.261, 9.209], [8.941, 3.054, 0.606], [8.386, 3.793, 6.426], [4.42, 6.136, 6.211], [0.603, 2.105, 7.798], [1.825, 8.041, 4.27], [4.114, 5.465, 2.184]], "Ti": [[7.59, 7.53, 9.681], [4.3, 9.955, 9.369], [8.101, 5.201, 2.246], [1.665, 9.851, 6.365], [6.752, 3.412, 4.264], [7.134, 10.403, 2.069], [8.744, 1.586, 8.018], [9.963, 1.077, 2.081], [3.012, 1.273, 2.474], [4.49, 2.394, 7.917], [8.213, 7.91, 6.606], [2.12, 3.579, 9.798], [9.624, 8.213, 2.972], [1.919, 6.808, 6.757], [0.307, 3.701, 5.577], [0.038, 10.35, 9.669], [4.87, 8.058, 2.855], [1.914, 4.28, 2.872], [6.133, 1.944, 0.124], [5.742, 10.148, 5.951], [0.922, 7.556, 0.408]]}}, "run_times": ["tight r²SCAN relaxation in our DFT code, 6 runs (100 atoms): 29 to 71 s each on 16 vCPUs (AMD EPYC).", "r²SCAN relaxations in our DFT code at a strain of each sign, 26 runs (100 atoms): 53 to 153 s each on 16 vCPUs (AMD EPYC, Intel Xeon)."]}